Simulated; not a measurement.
{"formula": "Ga2SeS2", "space_group": "Imm2", "property": "lattice thermal conductivity", "of": {"temperature_K": 300}, "method": {"name": "the phonons' Boltzmann equation with three-phonon, four-phonon and isotope scattering, and wave-like tunnelling between branches, on forces from r²SCAN", "program": "The DFT code, phono3py 4.13 and FourPhonon 1.3, with our own scripts for the force constants", "known_error": "In our test of r²SCAN near 300 K on 44 crystals that are bonded in three dimensions, it lay typically 13% above single crystals' measured values and 50% above polycrystals', and one in ten was off by a factor of 2."}, "notes": ["The conductivity is a mean over directions, for the perfect lattice as it is at 0 K, whether or not that survives to this temperature.", "The force constants were fitted to the forces in 218 randomly displaced supercells, with Born charges found by perturbation theory with r²SCAN.", "The strongest bonds set the cubic forces' share, which says little of a loosely held atom.", "The carriers' medians are weighted by the heat that each mode carries, and that of the free path needn't be the product of the other two. These medians follow whichever modes still carry the heat, so more scattering can raise them.", "The carriers' speed along a direction is only its part that way, and the figures that name no direction are of the mean.", "Branches are counted from the lowest at each wavevector.", "The phonons' mesh has 2,470 wavevectors, and a listed mode's share of the heat is that of all its equivalent wavevectors together. The modes nearest Γ also stand for the longer waves that the mesh misses, so their shares, and those of the lowest frequencies, depend on the mesh. The four-phonon rates are sampled at random, so the lifetime and share of a mode that is scattered mostly that way can be far off.", "Tunnelling between branches is in the conductivity, and is left out of the shares of the heat and of the medians.", "The grains' walls are taken to scatter every phonon. The values by axis within one grain include tunnelling.", "The crystal is taken as perfectly ordered, and any mixing of its elements on one kind of site, as in a solid solution, would usually lower the conductivity, and greatly if their masses differ widely.", "Wavevectors q are in the reciprocal axes of the conventional cell. After ≡ comes the shortest equivalent one.", "The remaining notes are on the crystal's structure and ground state.", "The gap in r²SCAN is typically 20 to 30% too narrow, by our tests."], "caution": "Some of these results are doubtful; see the notes after them.", "structure": {"cell": {"a": 3.703, "b": 11.458, "c": 5.411}, "sites": [["Ga", "4d", 0, 0.1619, 0], ["Se", "2a", 0, 0, 0.2591], ["S", "4d", 0, 0.3308, 0.2391]], "relaxed_in": "r²SCAN", "starting_structure": "a calculated one, made by putting other elements into a structure from the Materials Project or the Crystallography Open Database and relaxing it with the learned potential PET-OMat"}, "values": {"conductivity_W_per_m_K": 11, "conductivity_by_axis_W_per_m_K": {"a": 18, "b": 8.1, "c": 6.2}, "isotopically_pure_conductivity_W_per_m_K": 11, "conductivity_in_100_nm_grains_W_per_m_K": 6.3, "conductivity_by_axis_within_one_100_nm_grain_W_per_m_K": {"a": 11, "b": 4.2, "c": 3.2}, "frequency_below_which_heat_is_carried_in_100_nm_grains_cm-1": {"50%": 67, "90%": 119}, "percent_of_heat_by_the_lowest_three_branches_in_100_nm_grains": 67, "lattice_thermal_diffusivity_mm2_per_s": 6.5, "isochoric_heat_capacity_MJ_per_m3_K": 1.64, "heat_carriers": {"median_free_path_nm": 47, "median_speed_km_per_s": 2.2, "median_lifetime_ps": 22, "percent_of_heat_capacity_that_carries_half_the_heat": 2.8}, "heat_carriers_along_the_best_direction": {"median_speed_km_per_s": 2.0, "median_lifetime_ps": 17, "percent_of_heat_capacity_that_carries_half_the_heat": 2.9}, "heat_carriers_along_the_worst_direction": {"median_speed_km_per_s": 1.7, "median_lifetime_ps": 46, "percent_of_heat_capacity_that_carries_half_the_heat": 0.43}, "frequency_below_which_heat_is_carried_cm-1": {"50%": 53, "90%": 106}, "percent_of_heat_by_frequency_cm-1": {"0 to 20": 11, "20 to 40": 24, "40 to 60": 24, "60 to 80": 18, "80 to 100": 11, "100 to 120": 7, "120 to 140": 3, "over 140": 3}, "percent_of_heat_by_branch": {"1": 27, "2": 26, "3": 24, "4": 11, "5": 4, "6": 5, "7 to 15": 3}, "modes_that_carry_the_most_heat": [{"branch": 3, "at": "q = (0, 1/5, 0)", "equivalent_wavevectors": 2, "frequency_cm-1": 23, "speed_km_per_s": 3.8, "lifetime_ps": 190, "percent_of_heat": 1.7}, {"branch": 3, "at": "q = (1/19, 1/5, 0)", "equivalent_wavevectors": 4, "frequency_cm-1": 27, "speed_km_per_s": 4.2, "lifetime_ps": 93, "percent_of_heat": 1.5}, {"branch": 3, "at": "q = (0, 0, 1/13)", "equivalent_wavevectors": 2, "frequency_cm-1": 16, "speed_km_per_s": 3.4, "lifetime_ps": 260, "percent_of_heat": 1.4}, {"branch": 3, "at": "q = (1/19, 1/5, 1/13)", "equivalent_wavevectors": 8, "frequency_cm-1": 35, "speed_km_per_s": 3.6, "lifetime_ps": 64, "percent_of_heat": 1.4}, {"branch": 2, "at": "q = (1/19, 1/5, 0)", "equivalent_wavevectors": 4, "frequency_cm-1": 23, "speed_km_per_s": 3.0, "lifetime_ps": 130, "percent_of_heat": 1.1}, {"branch": 3, "at": "q = (0, 1/5, 1/13)", "equivalent_wavevectors": 4, "frequency_cm-1": 32, "speed_km_per_s": 4.1, "lifetime_ps": 70, "percent_of_heat": 1.1}, {"branch": 1, "at": "q = (1/19, 1/5, 1/13)", "equivalent_wavevectors": 8, "frequency_cm-1": 17, "speed_km_per_s": 2.3, "lifetime_ps": 120, "percent_of_heat": 1.1}, {"branch": 3, "at": "q = (1/19, 0, 0)", "equivalent_wavevectors": 2, "frequency_cm-1": 25, "speed_km_per_s": 4.9, "lifetime_ps": 89, "percent_of_heat": 1.0}], "heat_capacity_weighted_anharmonic_linewidth_percent_of_frequency": 0.92, "cubic_forces_at_classical_thermal_displacements_percent_of_harmonic": 18, "four_phonon_percent_of_heat_carrying_phonons_scattering": 17, "tunnelling_percent_of_conductivity": 1}, "ground_state": {"method": "r²SCAN", "program": "dft", "energy_above_hull_meV_per_atom": 15, "magnetic_order": "none"}, "notes_on_the_results": {"notes": ["The conductivity would be 28% higher without four-phonon scattering, and 4% lower in the relaxation-time approximation.", "Our own correction for the longest sound waves, which phono3py's mesh samples poorly, gives 8% of the conductivity.", "By the fitted force constants, the lowest optical mode at Γ is 52 cm⁻¹, moving the atoms mostly along a, with 72% of its kinetic energy on Se and 20% on Ga; and the lowest mode of the waves that double the cell, at the zone-boundary point q = (0, 0, 1) ≡ (0, 1, 0), is 38 cm⁻¹, moving the atoms mostly along a, with 69% of its kinetic energy on Ga and 31% on S. Under 40 cm⁻¹ the fit can be off by tens of cm⁻¹, and can hide a weak instability. A mode can be low because its atoms are heavy, so these shares needn't show which atom is held most loosely.", "A separate calculation of its harmonic spectrum, by frozen waves, found no imaginary mode at its own wavevectors.", "The remaining notes are on the crystal's structure and ground state.", "The crystal lies 15 meV per atom above another structure of this formula, one built by analogy with a form of Ga₂TeS₂, in space group I4_1md."]}, "run_times": {"this_property": ["Drawing of randomly displaced supercells: 1 s on 4 vCPUs (AMD EPYC).", "r²SCAN single point, 214 runs: from 13 s (20 atoms, 12 k-points) to 68 s (30 atoms, 12 k-points) on 4 vCPUs (Intel Xeon), summing to 1.8 h.", "r²SCAN single point, 8 runs (30 atoms): from 16 s (18 k-points) to 28 s (3×3×3 k-mesh) on 16 vCPUs (Intel Xeon), summing to 2.8 min.", "r²SCAN DFPT permittivity and Born charges with their ground state (5 atoms, 192 k-points, 768-point k-mesh for the density and further k-points of its own for the field's response): 43 s on 16 vCPUs (Intel Xeon).", "phono3py and FourPhonon, phonon Boltzmann transport with three-phonon scattering and randomly sampled four-phonon processes, after a fit of force constants to given forces (5 atoms, 2,470 three-phonon q-points): 7.2 min on 16 vCPUs (AMD EPYC).", "Together these used 9.9 vCPU-hours."]}}